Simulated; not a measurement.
{"formula": "Co3O4", "space_group": "Fd-3m", "property": "the elastic constants, and the bulk, shear and Young's moduli", "method": {"name": "small strains, starting from the crystal as relaxed in BEEF-vdW", "program": "VASP 6.6.1", "run_in": "BEEF-vdW", "as_run": ["VASP strained the relaxed crystal, in BEEF-vdW."], "in_general": "The cell is strained slightly along each independent direction, its atoms are relaxed, and the elastic constants are read from the stresses, in the ground state's own method and magnetic order. The moduli are Hill's means for a dense polycrystal at 0 K. They say how a perfect crystal gives at first, and nothing of when it yields or breaks. Our DFT code, VASP or ABINIT gives the forces and stresses, and our own scripts fit the constants to them. Outside our DFT code they also relax the atoms, and they correct VASP's stress for its cutoff."}, "notes": ["VASP strained the relaxed crystal, in BEEF-vdW."], "values": {"bulk_modulus_in_GPa": 193, "shear_modulus_in_GPa": 80, "Young's_modulus_in_GPa": 212}, "structure": {"origin_choice": 2, "cell": {"a": 8.163}, "sites": [["Co", "8a", 0.125, 0.125, 0.125], ["Co", "16d", 0.5, 0.5, 0.5], ["O", "32e", 0.2631, 0.2631, 0.2631]], "relaxed_in": "BEEF-vdW", "starting_structure": "a measured one from the Crystallography Open Database"}, "notes_on_the_results": {"notes": ["Elastic constants in GPa (atoms relaxed under strains of about 1%): C₁₁ = 280, C₁₂ = 149, C₄₄ = 92.5.", "A polycrystal, by Hill's mean: bulk modulus 193 GPa, shear modulus 80.5 GPa, Young's modulus 212 GPa, Poisson's ratio 0.32."]}, "run_times": {"this_calculation": ["The learned potential PET-OMat, finite-difference Hessian to precondition DFT's relaxation, 3 runs (14 atoms): 10 to 11 s each on 4 vCPUs (AMD EPYC), summing to 32 s.", "VASP, BEEF-vdW relaxation in a fixed cell for the elastic constants, 3 runs (14 atoms, 7×7×7 k-mesh, spin-polarised): from 3.4 min (2 steps) to 24 min (3 steps) on 16 vCPUs (AMD EPYC), summing to 51 min.", "Together these used 14 vCPU-hours."]}}